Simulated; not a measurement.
{"material": "amorphous Ge₂₀Se₇₁S₉", "family": "selector and phase-change alloys", "design": {"base": "Se", "second": "Ge", "second_percent": 20, "third": "S", "third_percent": 9, "fourth": null, "fourth_percent": 0}, "nominal_atomic_percent": {"Ge": 20.0, "S": 9.0, "Se": 71.0}, "method": "One cell of this glass, which learned potentials quenched from the melt and DFT then relaxed. One cell's values scatter about the glass's. The melts were cooled under a load, which was chosen to bring six trial glasses near their measured densities. So fast a quench leaves more disorder than a real glass has, and the composition may really crystallise or unmix. VASP then calculated the cells in r²SCAN+rVV10 at one k-point, without spin. A cell counts as relaxed if no force is over 0.15 eV/Å. A learned potential proposes how the ions follow a strain or a field, and directions in which it slides are pinned. That can leave one cell's modulus a fifth too high. The moduli are Voigt's averages, an upper bound. Neighbours are counted within 0.4 Å of the sum of their covalent radii but not across four-membered rings, and their means are over the atoms. The mean bond length averages each kind of bond's median. The formation energy is from the elements' crystals and molecules, whose runs had their own cutoff and k-meshes, with no correction. The electrons' responses are plain r²SCAN's. The spectrum is of independent electrons on a finer mesh, with the empty bands raised by HSE06's shift. Tauc's line is fitted where α is 100,000 to 400,000 per cm. The index is at 1550 nm, from that spectrum alone. The index leaves out the defects' absorption, below the Tauc gap or under 0.25 eV in r²SCAN. A nearly gapless cell's index can be a fifth from the others'.", "check_against_measurements": {"summary": "Against measurements on chalcogenide films and glasses, this method's mean error, and its root-mean-square error in a change, were: density 3% low and 4% (32 cases, and 1 with no value); Young's modulus 14% low and 20% (32 cases); index 7% high and 11% (18 cases); dielectric constant κ 4% high and 24% (8 cases, and 2 with no value); Tauc gap 22% low and 29% (27 cases). Over amorphous materials of all sorts, they were 1% high and 2% for 50 bond lengths, and 1% high and 13% for 53 coordination numbers. Between like materials the Tauc gap did no better than predicting no change. There were too few cases to judge dielectric constant κ. No formation energy or thermal conductivity was compared.", "properties": {"density": {"bar": "met", "least_change_taken_as_resolved": "10%"}, "Young's modulus": {"bar": "missed, with an error in a change of 20%, against a bar of 13% and 44% for predicting no change", "least_change_taken_as_resolved": "22%"}, "refractive index": {"bar": "missed, with an error in a change of 11%, against a bar of 3.5% and 22% for predicting no change", "least_change_taken_as_resolved": "13%"}, "mean bond length": {"bar": "missed, with an error in a change of 2.7% among films, against a bar of 2% and 22% for predicting no change", "least_change_taken_as_resolved": "4%"}, "mean coordination number": {"bar": "missed, with an error in a change of 13% (15% among films), against a bar of 10% and 69% for predicting no change", "least_change_taken_as_resolved": "17%"}}, "failed": {"Tauc gap, between like materials": "an error in a change of 29%, against a bar of 9% and 24% for predicting no change"}}, "atoms_in_the_cell": {"Ge": 20, "S": 9, "Se": 71}, "density_g_per_cm3": 3.916, "youngs_modulus_gpa": 13.435, "mean_coordination": 2.4, "mean_bond_length_angstrom": 2.354, "formation_energy_ev_per_atom": -0.104, "bulk_modulus_gpa": 9.471, "shear_modulus_gpa": 5.316, "failures": [], "structure_from_the_learned_potential": {"cubic_cell_side_angstrom": 14.59, "positions_angstrom": {"Ge": [[10.928, 11.62, 4.16], [14.175, 0.726, 3.633], [8.077, 3.015, 3.699], [1.986, 5.842, 14.11], [12.496, 10.069, 6.744], [0.077, 10.547, 9.07], [9.156, 0.232, 11.772], [5.824, 5.082, 5.256], [6.494, 7.816, 9.375], [1.133, 13.434, 10.327], [4.065, 3.487, 12.624], [6.939, 13.487, 9.598], [6.397, 7.684, 4.007], [14.49, 8.492, 0.175], [7.355, 3.31, 12.536], [3.335, 3.465, 7.27], [11.655, 8.107, 12.922], [4.842, 0.27, 7.812], [1.685, 13.433, 1.547], [9.986, 5.129, 13.85]], "S": [[6.708, 9.859, 4.402], [11.173, 5.021, 8.584], [0.801, 11.307, 11.015], [12.723, 11.426, 8.507], [5.662, 3.354, 11.093], [7.877, 5.388, 13.162], [12.87, 9.72, 13.887], [3.194, 1.642, 8.584], [9.967, 14.399, 13.82]], "Se": [[0.411, 3.719, 5.324], [4.99, 13.045, 14.32], [7.356, 9.656, 8.045], [0.719, 3.93, 13.42], [0.638, 2.334, 2.229], [1.065, 0.859, 0.419], [12.772, 7.857, 7.633], [7.881, 6.278, 5.215], [1.856, 5.136, 8.147], [3.912, 12.66, 1.83], [6.47, 14.546, 2.647], [8.87, 12.179, 9.187], [1.481, 6.104, 1.835], [11.43, 13.79, 5.032], [4.804, 12.749, 8.933], [9.527, 4.682, 2.756], [12.705, 10.477, 3.127], [10.279, 10.255, 6.004], [8.906, 10.092, 1.57], [1.137, 9.942, 1.586], [13.202, 13.493, 12.612], [3.156, 6.024, 9.88], [11.385, 4.638, 11.971], [4.821, 9.721, 14.365], [6.693, 2.133, 14.516], [9.114, 12.145, 2.762], [13.683, 0.018, 10.555], [12.048, 0.547, 13.788], [7.031, 0.928, 8.382], [2.654, 14.416, 11.851], [10.41, 3.476, 0.905], [4.563, 8.994, 12.164], [14.068, 10.667, 5.051], [5.751, 3.48, 3.518], [11.979, 0.146, 2.942], [13.79, 6.573, 1.394], [6.598, 7.144, 1.724], [10.793, 2.565, 6.067], [4.185, 7.884, 8.808], [6.967, 13.982, 11.918], [0.55, 11.832, 0.232], [13.0, 6.379, 12.048], [9.2, 2.558, 11.259], [11.57, 4.74, 6.386], [0.007, 8.179, 9.097], [9.979, 6.829, 8.782], [5.589, 4.098, 7.403], [1.568, 13.438, 7.933], [8.597, 0.932, 2.681], [1.07, 13.486, 3.823], [4.441, 8.035, 1.328], [10.092, 11.22, 12.717], [4.39, 1.717, 14.162], [2.676, 3.178, 4.99], [10.262, 13.995, 9.814], [8.22, 10.86, 14.072], [1.743, 11.131, 7.493], [7.776, 5.831, 9.063], [1.966, 3.347, 11.517], [4.277, 5.565, 13.717], [6.165, 13.422, 4.69], [5.776, 10.168, 6.37], [4.315, 6.845, 4.802], [8.482, 2.814, 6.044], [4.298, 0.028, 5.523], [3.771, 12.359, 12.508], [10.299, 9.286, 11.378], [6.859, 8.596, 11.602], [10.505, 7.223, 0.222], [14.048, 1.636, 5.849], [1.331, 7.824, 12.983]]}}, "structure_relaxed_by_dft": {"cubic_cell_side_angstrom": 14.606, "positions_angstrom": {"Ge": [[10.947, 11.653, 4.091], [14.191, 0.716, 3.608], [8.052, 3.077, 3.697], [2.022, 5.863, 14.071], [12.45, 10.065, 6.722], [0.089, 10.504, 9.021], [9.14, 0.235, 11.835], [5.78, 5.086, 5.308], [6.466, 7.785, 9.368], [1.158, 13.327, 10.409], [4.086, 3.479, 12.578], [6.919, 13.485, 9.661], [6.337, 7.69, 3.988], [14.556, 8.529, 0.194], [7.381, 3.307, 12.545], [3.338, 3.416, 7.26], [11.706, 8.154, 12.97], [4.838, 0.244, 7.848], [1.719, 13.434, 1.589], [10.016, 5.167, 13.872]], "S": [[6.628, 9.876, 4.428], [11.151, 5.022, 8.609], [0.86, 11.177, 11.007], [12.741, 11.405, 8.508], [5.712, 3.326, 11.069], [7.893, 5.386, 13.182], [12.894, 9.765, 14.0], [3.208, 1.637, 8.636], [10.023, 14.423, 13.871]], "Se": [[0.411, 3.644, 5.361], [5.023, 13.1, 14.434], [7.252, 9.714, 8.114], [0.774, 3.915, 13.44], [0.697, 2.318, 2.242], [1.128, 0.835, 0.434], [12.674, 7.871, 7.65], [7.831, 6.306, 5.238], [1.842, 5.071, 8.121], [3.939, 12.641, 1.915], [6.487, 14.605, 2.695], [8.85, 12.144, 9.305], [1.578, 6.086, 1.805], [11.442, 13.839, 4.939], [4.76, 12.77, 9.037], [9.428, 4.796, 2.744], [12.724, 10.473, 3.1], [10.24, 10.365, 5.986], [8.7, 10.18, 1.536], [1.265, 9.97, 1.556], [13.209, 13.49, 12.665], [3.116, 5.953, 9.89], [11.397, 4.729, 11.975], [4.913, 9.821, 14.383], [6.697, 2.171, 14.544], [9.074, 12.179, 2.76], [13.658, 14.407, 10.518], [12.073, 0.62, 13.746], [7.068, 0.848, 8.354], [2.624, 14.404, 11.932], [10.442, 3.559, 0.963], [4.642, 9.128, 12.167], [14.045, 10.681, 5.056], [5.691, 3.426, 3.615], [11.995, 0.189, 2.854], [13.904, 6.601, 1.425], [6.563, 7.088, 1.712], [10.843, 2.648, 5.95], [4.143, 7.838, 8.853], [6.942, 14.049, 11.982], [0.617, 11.848, 0.222], [13.07, 6.413, 12.156], [9.262, 2.556, 11.312], [11.592, 4.817, 6.414], [0.128, 8.146, 8.78], [9.968, 6.828, 8.859], [5.576, 4.107, 7.458], [1.561, 13.459, 8.013], [8.606, 1.026, 2.639], [1.012, 13.442, 3.833], [4.451, 8.065, 1.237], [10.2, 11.279, 12.765], [4.394, 1.758, 14.165], [2.68, 3.091, 4.986], [10.205, 14.003, 9.859], [8.238, 11.03, 14.016], [1.743, 11.176, 7.465], [7.769, 5.809, 9.028], [1.965, 3.298, 11.508], [4.296, 5.621, 13.552], [6.277, 13.455, 4.738], [5.691, 10.147, 6.396], [4.261, 6.835, 4.8], [8.518, 2.853, 6.021], [4.311, 14.472, 5.556], [3.84, 12.399, 12.585], [10.405, 9.355, 11.394], [6.886, 8.513, 11.601], [10.446, 7.295, 0.195], [14.072, 1.554, 5.856], [1.338, 7.857, 12.975]]}}, "run_times": ["melt and quench on a learned NEP in LAMMPS, and an anneal on PET-MAD-S 1.6, 6 runs (100 atoms): 1,086 to 1,399 s each on 4 vCPUs (AMD EPYC).", "r²SCAN+rVV10 relaxation in VASP, 6 runs (100 atoms): 404 to 1,556 s each on 16 vCPUs (AMD EPYC).", "r²SCAN response to a field in VASP, 4 runs (100 atoms): 1,116 to 2,607 s each on 16 vCPUs (AMD EPYC, Intel Xeon).", "r²SCAN+rVV10 force constants in VASP, 4 runs (100 atoms): 572 to 783 s each on 16 vCPUs (AMD EPYC, Intel Xeon).", "r²SCAN+rVV10 elastic constants in VASP, 6 runs (100 atoms): 791 to 1,414 s each on 16 vCPUs (AMD EPYC, Intel Xeon).", "HSE06 levels in VASP, 4 runs (100 atoms): 159 to 232 s each on 16 vCPUs (AMD EPYC, Intel Xeon).", "r²SCAN optical spectrum in VASP, 4 runs (100 atoms): 421 to 996 s each on 16 vCPUs (AMD EPYC, Intel Xeon)."]}